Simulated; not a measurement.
{"formula": "YAgF4", "space_group": "P4/mmm", "property": "band gap", "method": {"name": "HSE06, without phonons or spin–orbit coupling, but for the values that name the coupling", "program": "dft", "known_error": "In our tests on ten ionic halides to which it gave 4 to 6 eV, HSE06 was 1.1 to 2.6 eV narrower than the measured band gap."}, "notes": ["HSE06's band edges were sought on its k-mesh, at points where the ground state's bands lie at or near their edges, and where its own levels pointed to a narrower gap. So a place that symmetry doesn't fix is usually taken from those bands, and is only rough.", "The change that spin–orbit coupling makes to the gap is from HSE06 made self-consistent with it.", "Coordinates of k are in the reciprocal axes of the conventional cell."], "caution": "The crystal's structure or ground state is in some doubt; see the notes after the results.", "structure": {"cell": {"a": 3.817, "c": 5.851}, "sites": [["Ag", "1a", 0, 0, 0], ["Y", "1d", 0.5, 0.5, 0.5], ["F", "4i", 0, 0.5, 0.2852]], "relaxed_in": "r²SCAN", "starting_structure": "a calculated one, made by putting other elements into a structure from the Materials Project or the Crystallography Open Database and relaxing it with the learned potential PET-OMat"}, "values": {"band_gap_eV": 4.77, "gap_type": "indirect, but nearly direct", "valence_top_at": "near k = (0.21, 0.15, 0)", "conduction_bottom_at": "Γ", "least_direct_gap_eV": 4.8, "least_direct_gap_at": "Γ", "band_gap_with_spin_orbit_eV": 4.64, "gap_type_with_spin_orbit": "direct", "valence_top_with_spin_orbit_at": "Γ", "least_direct_gap_with_spin_orbit_eV": 4.64}, "ground_state": {"method": "r²SCAN", "program": "dft", "energy_above_hull_meV_per_atom": 43, "band_gap_eV": 3.18, "magnetic_order": "none"}, "notes_on_the_results": {"notes": ["The remaining notes are on the crystal's structure and ground state.", "The crystal lies 43 meV per atom above another structure of this formula, one built by analogy with a form of KGdF₄, in space group Pnma."]}, "run_times": {"this_property": ["HSE06 single point with band energies (6 atoms, 64 k-points, bands at 2 k-points): 9 s on 16 vCPUs (AMD EPYC).", "r²SCAN+SOC single point with band energies (6 atoms, 64 k-points, with a search for the band edges over many further k-points): 6 s on 16 vCPUs (AMD EPYC).", "HSE06+SOC single point with band energies (6 atoms, 64 k-points, bands at 1 k-point): 34 s on 16 vCPUs (AMD EPYC).", "Together these used 13 vCPU-minutes."]}}